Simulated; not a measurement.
{"formula": "ScNiSb", "space_group": "F-43m", "property": "point defect", "of": {"defect": "N on Sb's site"}, "method": {"name": "r²SCAN supercell at one k-point, searched from several starting structures in PBEsol, corrected for its size, and set against HSE06's band edges", "program": "VASP 6.6.1, with our DFT code for the band edges and the permittivity, and pydefect 0.10.1 for the correction", "known_error": "This sort of defect wasn't checked systematically, but donors' levels deeper than 0.1 eV were 0.4 eV from measured ones on average, and anion vacancies' 0.6 eV; formation energies were 0.5 eV off for Schottky and Frenkel pairs, nearly all in halides, and a like calculation of neutral oxygen vacancies was 0.8 eV off."}, "notes": ["N₂ is taken as no richer than at 1000 K and 1 bar, and all else is at 0 K."], "caution": "Some of these results are doubtful; see the notes after them.", "values": {"host_band_gap_eV": 0.39, "stable_charges": [0, -1], "transition_levels": [{"charges": "0/-1", "above_valence_band_eV": 0.02, "below_conduction_band_eV": 0.37}], "formation_energy_with_fermi_level_at_valence_band_top_eV": {"0": 5.57, "-1": 5.59, "-2": 5.99}, "formation_energy_with_fermi_level_in_mid_gap_eV": 5.39, "growth_for_these_energies": {"favours_the_defect": "most", "chemical_potentials_from_elements_at_0_K_eV": {"N": -1.91, "Sb": -0.51}, "in_equilibrium_with": ["elemental Ni", "solid ScN from the Materials Project"]}, "unpaired_electrons": {"0": 0, "-1": 1}}, "structure": {"cell": {"a": 6.077}, "sites": [["Sc", "4a", 0, 0, 0], ["Ni", "4c", 0.25, 0.25, 0.25], ["Sb", "4b", 0.5, 0.5, 0.5]], "relaxed_in": "r²SCAN", "starting_structure": "a calculated one from the Materials Project"}, "ground_state": {"method": "r²SCAN", "program": "our DFT code", "energy_above_hull_meV_per_atom": 0, "magnetic_order": "none"}, "notes_on_the_results": {"notes": ["Charges from +2 to −2 were calculated, in a supercell of 48 atoms whose images lie 10.5 Å apart. There, at one mean-value k-point, away from Γ, VASP relaxed 19 defect structures with PBEsol, and then, with r²SCAN, the best at each charge that the defect held. A relaxation stops, often at its first step in the second functional, once it is predicted to gain under 4 meV more in the first or 8 meV in the second, and that gain is counted. One that runs out of steps may have up to 50 meV left. The size correction (after Kumagai and Oba) uses a static permittivity of 21.", "Aligned by the mean electrostatic potential, HSE06's valence-band top lies 0.04 eV below r²SCAN's, and its conduction-band bottom 0.01 eV above r²SCAN's, whose gap is 0.34 eV with the supercell's settings. These values leave out spin–orbit coupling, which narrows the ground state's gap by 0.03 eV. Unless it is said below, a deep level stays put while those edges move, so its depth changes by that edge's shift.", "At a charge of 0, it has 3 Sc at 2.18 Å and 3 Ni at 2.54 to 2.80 Å, where Sb had 4 Ni at 2.63 Å and 6 Sc at 3.04 Å (of which 3 Sc are now 3.71 to 3.82 Å away and 1 Ni is now 3.85 Å away), and lies 1.0 Å off the site. At a charge of −1, with one unpaired electron and 67% of the atoms' spin on four Sc and one N, it has 1 Ni at 2.02 Å and 3 Sc at 2.08 to 2.15 Å, where Sb had 4 Ni at 2.63 Å and 6 Sc at 3.04 Å (of which 3 Sc are now 3.47 to 3.99 Å away and 3 Ni are now 3.03 to 3.92 Å away), and lies 1.2 Å off the site, and one Sc atom has moved 0.9 Å towards the defect's site.", "At a charge of −2, where it isn't stable, the last carriers may be the band's own, which only so small a cell holds near the defect. An electron that might trap itself beside it wasn't sought. Only the nearest neighbours are listed, so longer bonds may be left out.", "The remaining notes are on the crystal's structure and ground state.", "Without spin–orbit coupling, a narrow gap in r²SCAN of a compound of Sb, Te, Hg or Tl can be too wide as well as too narrow."]}, "run_times": {"this_property": ["Our DFT code, r²SCAN single point (3 atoms, 6×6×6 k-mesh): 3 s on 4 vCPUs (Intel Xeon Platinum 8488C).", "Our DFT code, HSE06 single point with band energies (3 atoms, 7×7×7 k-mesh, bands at 2 k-points): 16 s on 16 vCPUs (AMD EPYC).", "Our DFT code, r²SCAN single point with band energies (3 atoms, 7×7×7 k-mesh, bands at 4 k-points): 9 s on 4 vCPUs (AMD EPYC).", "Our DFT code, r²SCAN DFPT Γ-point phonons, permittivity and Born charges with their ground state (3 atoms, 7×7×7 k-mesh, further k-points of its own for the field's response): 14 s on 4 vCPUs (AMD EPYC).", "pydefect, finite-size charge corrections, 19 runs: 2 to 3 s each on 4 vCPUs, summing to 40 s.", "Its runs, timed or not, include those on the perfect crystal, and any on an element, but not those behind its hull of competing phases."]}}